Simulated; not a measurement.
{"formula": "YPt2CuGa", "space_group": "I-4m2", "property": "plasma frequency and Fermi velocity", "method": {"name": "r²SCAN", "program": "The DFT code and BoltzTraP2 26.3.1", "known_error": "In our tests on 28 metals, its plasma frequencies missed the measured ones by 13% in the median and were mostly too high, most of all in the magnets Fe and FeSn, at 1.7 and 2.6 times the measured."}, "notes": ["BoltzTraP2 interpolated the bands from 210 irreducible k-points. The sums over the Fermi surface are at 300 K, without spin–orbit coupling. The plasma frequency is Drude's, unscreened. All electrons are taken to have one mean free path λ, which isn't calculated. Correlations that make electrons heavier are left out."], "structure": {"cell": {"a": 3.787, "c": 12.384}, "sites": [["Y", "2a", 0, 0, 0], ["Pt", "4e", 0, 0, 0.3907], ["Cu", "2c", 0, 0.5, 0.25], ["Ga", "2d", 0, 0.5, 0.75]], "relaxed_in": "r²SCAN", "starting_structure": "a calculated one from the Alexandria database"}, "values": {"plasma_frequency_eV": 5.06, "rms_fermi_velocity_1e5_m_per_s": 6.61, "resistivity_times_mean_free_path_1e-16_ohm_m2": 13.2, "lowest_plasma_frequency_eV": 4.88, "highest_plasma_frequency_eV": 5.15, "resistivity_times_mean_free_path_along_best_axis_1e-16_ohm_m2": 12.6, "resistivity_times_mean_free_path_along_worst_axis_1e-16_ohm_m2": 14.7}, "ground_state": {"method": "r²SCAN", "program": "dft", "energy_above_hull_meV_per_atom": 78, "magnetic_order": "none"}, "notes_on_the_results": {"notes": ["The plasma frequency is 5.15 eV in the ab plane and 4.88 along c, with a root mean square of 5.06. On their own k-mesh, these sums have 0.40 states per eV and atom at the Fermi level.", "The resistivity times λ is 12.6 × 10⁻¹⁶ Ω m² in the ab plane and 14.7 along c, with a harmonic mean of 13.2."]}, "run_times": {"this_property": ["r²SCAN single point with band energies, 3 runs (5 atoms, 512 k-points): from 16 s (bands at 87 k-points) to 43 s (bands at 320 k-points) on 4 vCPUs (Intel Xeon), summing to 81 s.", "BoltzTraP2, band interpolation and Boltzmann transport, 2 runs (5 atoms, 5 bands): 10 s (87 irreducible k-points) and 10 s (210 irreducible k-points) on 4 vCPUs (Intel Xeon).", "Together these used 6.7 vCPU-minutes."]}}